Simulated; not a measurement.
{"formula": "TlH5P2O8", "space_group": "C2/c", "property": "spin–orbit splittings at the band edges", "method": {"name": "r²SCAN with spin–orbit coupling", "program": "dft", "known_error": "In our tests on 11 semiconductors with no atom heavier than tellurium, r²SCAN's split-off energies were typically 5% under the measured ones (in Carrier and Wei, arXiv:cond-mat/0403409), while its gaps are usually too narrow, and its spin splittings have had only one test against measurement (Sakano et al., arXiv:1205.3005)."}, "notes": ["The bands, and so the gap, were made self-consistent with spin–orbit coupling, with no atom moved.", "The crystal has an inversion, which with time reversal keeps every level twofold, so no band's spins are split.", "The remaining notes are on the crystal's structure and ground state.", "The gap in r²SCAN is typically 20 to 30% too narrow, by our tests.", "With spin–orbit coupling a gap in r²SCAN is usually too narrow, so it needn't be nearer the real one than the gap without."], "structure": {"cell": {"a": 10.198, "b": 7.78, "c": 9.594, "beta": 102.09}, "sites": [["Tl", "4a", 0, 0, 0], ["H", "4e", 0, 0.3015, 0.25], ["H", "8f", 0.1598, 0.4578, 0.4806], ["H", "8f", 0.1812, 0.268, 0.8228], ["P", "8f", 0.1831, 0.4434, 0.1965], ["O", "8f", 0.0801, 0.2979, 0.1752], ["O", "8f", 0.1516, 0.4164, 0.5773], ["O", "8f", 0.1787, 0.1371, 0.8173], ["O", "8f", 0.1922, 0.4631, 0.8364]], "relaxed_in": "r²SCAN", "starting_structure": "a measured one from the Crystallography Open Database"}, "values": {"r²SCAN_gap_without_the_coupling_eV": 5.77, "r²SCAN_gap_with_the_coupling_eV": 5.32, "valence_top_at": "Γ", "conduction_bottom_at": "Γ", "valence_spin_splitting_meV": 0, "valence_spin_splitting_coefficient_α_eV_Å": 0, "conduction_spin_splitting_meV": 0, "conduction_spin_splitting_coefficient_α_eV_Å": 0}, "ground_state": {"method": "r²SCAN", "program": "dft", "energy_above_hull_meV_per_atom": 0, "magnetic_order": "none"}, "notes_on_the_results": {"notes": ["Without the coupling, neither edge is a threefold level that lies clear of the other bands, so no split-off energy is given."]}, "run_times": {"this_property": ["r²SCAN+SOC single point with band energies (32 atoms, 30 k-points, with a search for the band edges over many further k-points): 25 s on 16 vCPUs (AMD EPYC)."]}}